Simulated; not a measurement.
{"formula": "SrCaTe2", "space_group": "R-3m", "property": "effective masses", "method": {"name": "r²SCAN+rVV10 without spin–orbit coupling or phonons, as the bare bands' conductivity masses, averaged over each edge's carriers at 300 K", "program": "The DFT code and BoltzTraP2 26.3.1", "known_error": "In our tests against HSE06 with spin–orbit coupling, r²SCAN's mean masses were 8% off for the electrons of 12 semiconductors and 13% off for the holes of nine, which were mostly too light."}, "notes": ["A carrier's mass is the harmonic mean over directions.", "The distance to the next band is the least at one k-point, among the states within 0.1 eV of the edge.", "Spin–orbit coupling on its heavy atoms can change the masses markedly.", "Coordinates of k are in the reciprocal axes of the conventional cell.", "The remaining notes are on the crystal's structure and ground state.", "The gap in r²SCAN+rVV10 is typically 20 to 30% too narrow, by our tests.", "With spin–orbit coupling a gap in r²SCAN+rVV10 is usually too narrow, so it needn't be nearer the real one than the gap without."], "structure": {"cell": {"a": 4.6, "c": 22.555}, "sites": [["Sr", "3a", 0, 0, 0], ["Ca", "3b", 0, 0, 0.5], ["Te", "6c", 0, 0, 0.2458]], "relaxed_in": "r²SCAN+rVV10", "starting_structure": "a calculated one from the Alexandria database"}, "values": {"electron_mass_mₑ": 0.36, "electron_masses_by_direction_mₑ": {"in the ab plane": 0.36, "along c": 0.36}, "electron_density_of_states_mass_mₑ": 0.93, "effective_density_of_conduction_states_at_300_K_per_cm3": 2.3e+19, "conduction_bottom_at": "zone-boundary point k = (0, 0.5, 1)", "distance_to_the_next_conduction_band_eV": 2.09, "hole_mass_mₑ": 0.63, "hole_masses_by_direction_mₑ": {"in the ab plane": 0.64, "along c": 0.61}, "hole_density_of_states_mass_mₑ": 0.93, "effective_density_of_valence_states_at_300_K_per_cm3": 2.2e+19, "valence_top_at": "Γ", "distance_to_the_next_valence_band_eV": 0.0}, "ground_state": {"method": "r²SCAN+rVV10", "program": "dft", "energy_above_hull_meV_per_atom": 6, "magnetic_order": "none"}, "run_times": {"this_property": ["r²SCAN+rVV10 single point with band energies, 4 runs (4 atoms, 64 k-points): from 16 s (bands at 48 k-points) to 40 s (bands at 255 k-points) on 4 vCPUs (Intel Xeon), summing to 2.1 min.", "r²SCAN+rVV10 single point with band energies, 2 runs (4 atoms, 64 k-points, bands at 320 k-points): 7 to 8 s each on 16 vCPUs (AMD EPYC).", "BoltzTraP2, band interpolation and Boltzmann transport (4 atoms, 4 bands, 706 irreducible k-points): 29 s on 4 vCPUs (AMD EPYC).", "Together these used 15 vCPU-minutes."]}}